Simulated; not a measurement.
{"series": "Core levels of the products of the adsorption of the compounds MF3 on bare Cu(111)", "what_changes": "the central atom M", "about": "These values are gathered from the members' own records, and the series may have further members that aren't given here. A pair of members is compared in the methods that have both. The methods disagree on it if two put it in opposite orders, each by more than any stated margin, and it's otherwise too close to tell if one is within that margin. Signs are counted likewise. A percentage is null where the mean size is within the margin. Agreement between methods doesn't show that they're right.", "quantities": [{"quantity": "F 1s binding energy from the Fermi level, in eV", "methods_and_checks": ["Plane-wave PAW DFT in VASP 6.6.1, as the difference of total energies with and without a core hole, corrected on a surface for the hole's periodic images. Each functional takes the same structure, which r²SCAN+rVV10 in our DFT code relaxed, mostly from a learned potential's proposal. Each element's binding energies are tied to one measured line, so the functionals' agreement on their size shows little, and it's their changes between members that test them. The runs have a frozen core, and on our test molecules r²SCAN's 2p shifts of Al, Si, P and S were on average 6 to 7% larger than all-electron PySCF's, by up to 0.6 eV, and some metals' were off by as large a share or more. A small shift whose initial- and final-state parts nearly cancel can be off by a larger one. A member with unlike atoms of an element gives the sort that its note names. Unless the quantity names an element, that atom can be of another element from one member to the next, as the one that binds comes first. Outside metals each face has its own zero, its vacuum level, so a change of binding energy between faces includes that of their potentials, and spectra wouldn't show it as it stands. Members can differ in their site and coverage, and their own records have the known errors."], "members": [{"member": "NF3", "note": "1s of F, bonded to 3 Cu of the surface; its sort is unchecked against measurements", "r²SCAN": 682.98, "RPBE": 683.01, "PBEsol": 683.08}, {"member": "BrF3", "note": "1s of F, bonded to 3 Cu of the surface; its sort is unchecked against measurements", "r²SCAN": 683.04, "RPBE": 683.07, "PBEsol": 683.14}], "agreement": {"margin": 0.1, "all methods": {"on_each_member's_sign": {"agree": 2, "disagree": 0}, "on_each_pair's_order": {"agree": 0, "disagree": 0, "too_close_to_tell": 1}}, "RPBE against r²SCAN": {"on_each_member's_sign": {"agree": 2, "disagree": 0}, "on_each_pair's_order": {"agree": 0, "disagree": 0, "too_close_to_tell": 1}, "mean_difference": 0.03, "mean_absolute_difference_as_percent_of_the_mean_size": 0.0, "mean_absolute_difference_in_changes_between_members_as_percent_of_their_mean_size": null}, "PBEsol against r²SCAN": {"on_each_member's_sign": {"agree": 2, "disagree": 0}, "on_each_pair's_order": {"agree": 0, "disagree": 0, "too_close_to_tell": 1}, "mean_difference": 0.1, "mean_absolute_difference_as_percent_of_the_mean_size": 0.0, "mean_absolute_difference_in_changes_between_members_as_percent_of_their_mean_size": null}}}, {"quantity": "shift of the named atom's line from the free molecule's, in eV", "methods_and_checks": ["Plane-wave PAW DFT in VASP 6.6.1, as the difference of total energies with and without a core hole, corrected on a surface for the hole's periodic images. Each functional takes the same structure, which r²SCAN+rVV10 in our DFT code relaxed, mostly from a learned potential's proposal. Each element's binding energies are tied to one measured line, so the functionals' agreement on their size shows little, and it's their changes between members that test them. The runs have a frozen core, and on our test molecules r²SCAN's 2p shifts of Al, Si, P and S were on average 6 to 7% larger than all-electron PySCF's, by up to 0.6 eV, and some metals' were off by as large a share or more. A small shift whose initial- and final-state parts nearly cancel can be off by a larger one. A member with unlike atoms of an element gives the sort that its note names. Unless the quantity names an element, that atom can be of another element from one member to the next, as the one that binds comes first. Outside metals each face has its own zero, its vacuum level, so a change of binding energy between faces includes that of their potentials, and spectra wouldn't show it as it stands. Members can differ in their site and coverage, and their own records have the known errors."], "members": [{"member": "NF3", "note": "1s of F, bonded to 3 Cu of the surface; counted from free NF3's F bonded to N; its sort is unchecked against measurements", "r²SCAN": -6.96, "RPBE": -6.97, "PBEsol": -6.77}, {"member": "BrF3", "note": "3d5/2 of Br, bonded to 3 Cu of the surface; counted from free BrF3's Br bonded to 3 F; its sort is unchecked against measurements", "r²SCAN": -8.54, "RPBE": -8.38, "PBEsol": -8.16}], "agreement": {"margin": 0.1, "all methods": {"on_each_member's_sign": {"agree": 2, "disagree": 0}, "on_each_pair's_order": {"agree": 1, "disagree": 0}}, "RPBE against r²SCAN": {"on_each_member's_sign": {"agree": 2, "disagree": 0}, "on_each_pair's_order": {"agree": 1, "disagree": 0}, "mean_difference": 0.075, "mean_absolute_difference_as_percent_of_the_mean_size": 1.1, "mean_absolute_difference_in_changes_between_members_as_percent_of_their_mean_size": 10.8}, "PBEsol against r²SCAN": {"on_each_member's_sign": {"agree": 2, "disagree": 0}, "on_each_pair's_order": {"agree": 1, "disagree": 0}, "mean_difference": 0.285, "mean_absolute_difference_as_percent_of_the_mean_size": 3.7, "mean_absolute_difference_in_changes_between_members_as_percent_of_their_mean_size": 12.0}}}, {"quantity": "shift from the substrate's own line, of a surface atom that the species has changed, in eV", "methods_and_checks": ["Plane-wave PAW DFT in VASP 6.6.1, as the difference of total energies with and without a core hole, corrected on a surface for the hole's periodic images. Each functional takes the same structure, which r²SCAN+rVV10 in our DFT code relaxed, mostly from a learned potential's proposal. Each element's binding energies are tied to one measured line, so the functionals' agreement on their size shows little, and it's their changes between members that test them. The runs have a frozen core, and on our test molecules r²SCAN's 2p shifts of Al, Si, P and S were on average 6 to 7% larger than all-electron PySCF's, by up to 0.6 eV, and some metals' were off by as large a share or more. A small shift whose initial- and final-state parts nearly cancel can be off by a larger one. A member with unlike atoms of an element gives the sort that its note names. Unless the quantity names an element, that atom can be of another element from one member to the next, as the one that binds comes first. Outside metals each face has its own zero, its vacuum level, so a change of binding energy between faces includes that of their potentials, and spectra wouldn't show it as it stands. Members can differ in their site and coverage, and their own records have the known errors."], "members": [{"member": "NF3", "note": "2p3/2 of surface Cu bonded to 9 Cu, and to N of the species; its sort is unchecked against measurements", "r²SCAN": -0.1, "RPBE": -0.09, "PBEsol": -0.08}, {"member": "BrF3", "note": "2p3/2 of surface Cu bonded to 9 Cu, and to F of the species; its sort is unchecked against measurements", "r²SCAN": -0.42, "RPBE": -0.43, "PBEsol": -0.43}], "agreement": {"margin": 0.1, "all methods": {"on_each_member's_sign": {"agree": 1, "disagree": 0, "too_close_to_tell": 1}, "on_each_pair's_order": {"agree": 1, "disagree": 0}}, "RPBE against r²SCAN": {"on_each_member's_sign": {"agree": 1, "disagree": 0, "too_close_to_tell": 1}, "on_each_pair's_order": {"agree": 1, "disagree": 0}, "mean_difference": 0.0, "mean_absolute_difference_as_percent_of_the_mean_size": 3.8, "mean_absolute_difference_in_changes_between_members_as_percent_of_their_mean_size": 6.3}, "PBEsol against r²SCAN": {"on_each_member's_sign": {"agree": 1, "disagree": 0, "too_close_to_tell": 1}, "on_each_pair's_order": {"agree": 1, "disagree": 0}, "mean_difference": 0.005, "mean_absolute_difference_as_percent_of_the_mean_size": 5.8, "mean_absolute_difference_in_changes_between_members_as_percent_of_their_mean_size": 9.4}}}]}